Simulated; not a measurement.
{"formula": "Pb5ZrTi4O15", "space_group": "Cmm2", "property": "relaxed structure and formation energy", "method": {"name": "r²SCAN", "program": "dft", "known_error": "On oxides and halides in our tests, it missed measured formation enthalpies by 0.07 eV per atom and volumes by 1% on average. Its competing phases and elements may have used any of our builds. Put on one zero, their energies agreed within 0.13 meV per atom in nine of ten, but about one magnetic run in fifty ended in another state."}, "notes": ["A learned potential took the relaxation's first steps, and DFT finished it. No distortion of lower symmetry was looked for, except any that an order of spins or orbitals brings, so the crystal may be unstable against one.", "The values with spin–orbit coupling rest on a further run, with no atom moved. All the others leave it out. In our tests on four compounds of Pb, formation energies lay 0.12 eV per atom below measured enthalpies on average without the coupling, and 0.03 below with it.", "The hull is built from a list of measured and predicted phases of these elements, in the same method. Most of those were relaxed by a learned potential and then loosely by DFT, which in a few left the potential's cell as it was.", "In our tests the cohesive energies of 22 transition metals missed by 0.4 eV per atom on average, and a compound carries its elements' errors in proportion.", "Without spin–orbit coupling, which lowers free atoms of Tl, Pb, Bi and Po, the cohesive energy is too high.", "A label such as Pb1 counts that element's sites, in the structure's order.", "The formation energy is relative to fcc Pb, ω-Zr (lower in r²SCAN than its usual form), ω-Ti (lower in r²SCAN than its usual form) and O₂ molecules.", "Our list of phases has no other structure of this formula, so none was compared.", "The relaxed crystal is itself among the listed phases, one from the Materials Project.", "The gap in r²SCAN is typically 20 to 30% too narrow, by our tests."], "caution": "Some of these results are doubtful; see the notes after them.", "values": {"formation_energy_eV_per_atom": -2.574, "energy_above_hull_meV_per_atom": 10, "cohesive_energy_eV_per_atom": 5.82, "band_gap_eV": 2.3, "density_g_per_cm3": 7.73, "volume_Å3_per_atom": 13.39, "magnetic_order": "none", "formation_energy_with_spin_orbit_eV_per_atom": -2.509, "band_gap_with_spin_orbit_eV": 2.27, "dimensions_of_bonding": 3, "is_polar": true, "nearest_neighbours_Å": {"Ti–O": 1.74, "Zr–O": 1.97, "Pb–O": 2.47}, "neighbours": {"Pb1 and Pb3": "8 O at 2.47 to 2.93 Å [4 more O at 3.43 to 3.46 Å]", "Pb2": "8 O at 2.48 to 2.84 Å", "Zr": "6 O (1 at 1.97, 4 at 2.09 and 1 at 2.41 Å) [ZrO₆ octahedron, uneven bonds, angles 79 to 101°]", "Ti1 and Ti2": "5 O (1 at 1.74 and 4 at 1.96 to 1.99 Å) [TiO₅ square pyramid; 1 more O at 2.64 Å]", "O1": "2 Zr at 1.97 and 2.41 Å (180° apart) and 4 Pb (2 at 2.80 and 2 at 2.87 Å)", "O2 and O6": "2 Ti at 1.98 to 1.99 Å (155 to 156° apart) and 2 Pb at 2.47 to 2.49 Å", "O3 and O4": "1 Ti at 1.74 Å and 4 Pb at 2.77 to 2.93 Å", "O5": "1 Ti at 1.96 Å, 1 Zr at 2.09 Å (Ti–O–Zr 156°) and 2 Pb at 2.50 and 2.52 Å"}, "shortest_distances_of_other_pairs_Å": {"Pb–Ti": 3.36, "Pb–Zr": 3.38, "Pb–Pb": 3.87, "Ti–Ti": 3.87, "Zr–Ti": 3.96}, "lowest_mixture_of_other_formulas": [{"formula": "PbTiO3", "space_group": "P4mm", "share_of_atoms": 0.8, "formation_energy_eV_per_atom": -2.544, "structure_is_from": "the Materials Project"}, {"formula": "ZrO2", "space_group": "P2_1/c", "share_of_atoms": 0.12, "formation_energy_eV_per_atom": -3.742, "structure_is_from": "the Materials Project"}, {"formula": "PbO", "space_group": "P4/nmm", "share_of_atoms": 0.08, "formation_energy_eV_per_atom": -1.248, "structure_is_from": "the Materials Project"}], "energy_above_that_mixture_meV_per_atom": 10}, "structure": {"cell": {"a": 5.526, "b": 27.645, "c": 4.381}, "sites": [["Pb", "2a", 0, 0, 0], ["Pb", "4e", 0, 0.2004, -0.0056], ["Pb", "4e", 0, 0.3974, 0.9962], ["Zr", "2b", 0, 0.5, 0.4433], ["Ti", "4e", 0, 0.1025, 0.4478], ["Ti", "4e", 0, 0.2991, 0.4461], ["O", "2b", 0, 0.5, 0.8924], ["O", "4c", 0.25, 0.25, 0.3507], ["O", "4e", 0, 0.103, 0.8459], ["O", "4e", 0, 0.2997, 0.8443], ["O", "8f", 0.2403, 0.0529, 0.3517], ["O", "8f", 0.2484, 0.3485, 0.3477]], "relaxed_in": "r²SCAN", "before_relaxation": {"source": "a calculated one from the Materials Project", "space_group": "Cmm2", "cell": {"a": 5.575, "b": 27.906, "c": 4.48}, "sites": [["Pb", "2a", 0, 0, 0], ["Pb", "4e", 0, 0.2007, 0.0013], ["Pb", "4e", 0, 0.3965, 0.9998], ["Zr", "2b", 0, 0.5, 0.4428], ["Ti", "4e", 0, 0.1026, 0.4489], ["Ti", "4e", 0, 0.299, 0.4495], ["O", "2b", 0, 0.5, 0.8873], ["O", "4c", 0.25, 0.25, 0.3526], ["O", "4e", 0, 0.1033, 0.8423], ["O", "4e", 0, 0.2997, 0.8431], ["O", "8f", 0.2403, 0.0531, 0.3504], ["O", "8f", 0.249, 0.3482, 0.3491]]}}, "notes_on_the_results": {"notes": ["Through its 8 O, Pb1 shares faces with 4 Pb and 2 Zr, edges with 2 Ti, and corners with 4 Pb, 2 Zr and 2 Ti. Through its 8 O, Pb2 shares faces with 4 Pb, edges with 4 Ti, and corners with 4 Pb and 4 Ti. Through its 8 O, Pb3 shares faces with 4 Pb and 1 Zr, edges with 3 Ti, and corners with 4 Pb, 1 Zr and 3 Ti. Through its 6 O, Zr shares faces with 4 Pb, and corners with 4 Pb, 2 Zr (Zr–O–Zr 180°) and 4 Ti. Through its 5 O, Ti1 shares edges with 4 Pb, and corners with 4 Pb, 2 Zr and 2 Ti (Ti–O–Ti 155°). Through its 5 O, Ti2 shares edges with 4 Pb, and corners with 4 Pb and 4 Ti (Ti–O–Ti 155 to 156°).", "No moments survive from a start with parallel spins.", "Whether the band gap is direct is left open, since the calculated cell is nearly 5 copies of a smaller one, whose bands it folds together."]}, "run_times": {"relaxation_and_ground_state": ["The learned potential PET-MAD, first guess at the structure, which DFT may not use (25 atoms): 15 s on 4 vCPUs (AMD EPYC).", "r²SCAN single point, 3 runs (25 atoms): from 13 s (25 k-points) to 48 s (30 k-points, spin-polarised) on 4 vCPUs, summing to 90 s.", "r²SCAN relaxation (25 atoms, 30 k-points, 8 steps): 33 s on 4 vCPUs (AMD EPYC).", "r²SCAN single point with band energies, 3 runs (25 atoms, 30 k-points): from 21 s (bands at 17 k-points) to 83 s (bands at 58 k-points) on 4 vCPUs, summing to 2.2 min.", "r²SCAN+SOC single point with band energies (25 atoms, 25 k-points, bands at 12 k-points): 21 s on 16 vCPUs (AMD EPYC).", "Together these used 24 vCPU-minutes."]}}